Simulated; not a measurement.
{"formula": "Ba2Ca2BiSbS", "space_group": "I4mm", "property": "band gap", "method": {"name": "HSE06, without phonons or spin–orbit coupling, but for the values that name the coupling", "program": "dft", "known_error": "In our tests on 56 compounds of Tl, Pb or Bi, HSE06 without spin–orbit coupling missed the measured gap by 0.5 eV on average, and was usually too wide."}, "notes": ["The change that spin–orbit coupling makes to the gap is from HSE06 made self-consistent with it.", "The gap with the coupling is the one to compare with measurement.", "In our tests on 16 gaps under 4 eV, HSE06 with the coupling was 0.2 eV narrower than measured on average, and it can be 1 eV narrower in an ionic crystal.", "Coordinates of k are in the reciprocal axes of the conventional cell.", "The remaining notes are on the crystal's structure and ground state.", "The ground state's two gaps alone don't show whether spin–orbit coupling has inverted the bands."], "caution": "Some of these results are doubtful; see the notes after them.", "structure": {"cell": {"a": 5.241, "c": 18.062}, "sites": [["Ba", "2a", 0, 0, 0], ["Ba", "2a", 0, 0, 0.3472], ["Ca", "4b", 0, 0.5, 0.1715], ["Bi", "2a", 0, 0, 0.8003], ["Sb", "2a", 0, 0, 0.5471], ["S", "2a", 0, 0, 0.1733]], "relaxed_in": "r²SCAN+rVV10", "starting_structure": "a calculated one from the Open Quantum Materials Database"}, "values": {"band_gap_eV": 1.02, "gap_type": "direct", "valence_top_at": "zone-boundary point k = (0, 0, 1)", "conduction_bottom_at": "zone-boundary point k = (0, 0, 1)", "least_direct_gap_eV": 1.02, "band_gap_with_spin_orbit_eV": 0.56, "least_direct_gap_with_spin_orbit_eV": 0.56}, "ground_state": {"method": "r²SCAN+rVV10", "program": "dft", "energy_above_hull_meV_per_atom": 0, "band_gap_eV": 0.8, "band_gap_with_spin_orbit_eV": 0.39, "magnetic_order": "none"}, "notes_on_the_results": {"notes": ["In so narrow a gap the coupling may have inverted the bands, which this calculation doesn't check."]}, "run_times": {"this_property": ["HSE06 single point with band energies (7 atoms, 75 k-points, bands at 3 k-points): 30 s on 16 vCPUs (AMD EPYC).", "HSE06+SOC single point with band energies (7 atoms, 75 k-points, bands at 1 k-point): 3.5 min on 16 vCPUs (AMD EPYC).", "Together these used 64 vCPU-minutes."]}}